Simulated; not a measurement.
{"formula": "BaSr3Pd", "space_group": "P-1", "property": "electric field gradients and quadrupole couplings", "method": {"name": "r²SCAN+rVV10", "program": "our DFT code", "known_error": "In our tests on 74 crystals, 83 quadrupole couplings of various elements lay typically 10% from the measured ones, and within 25% four times in five, though small ones can be far off."}, "notes": ["The gradients are for atoms at rest. Vzz is the tensor's principal value of largest size. A coupling is the size of eQVzz/h, for the isotope's tabulated quadrupole moment Q (Stone, IAEA, INDC(NDS)-0833, 2021). A site's number counts its element's sites in the structure's order."], "caution": "Some of these results are doubtful; see the notes after them.", "structure": {"cell": {"a": 7.464, "b": 8.43, "c": 8.537, "alpha": 117.69, "beta": 89.97, "gamma": 90.31}, "sites": [["Ba", "2i", 0.1685, 0.8704, 0.6381], ["Sr", "2i", 0.1815, 0.3651, 0.1251], ["Sr", "2i", 0.321, 0.8632, 0.125], ["Sr", "2i", 0.3331, 0.3768, 0.6423], ["Pd", "1a", 0, 0, 0], ["Pd", "1e", 0.5, 0.5, 0]], "relaxed_in": "r²SCAN+rVV10", "starting_structure": "a calculated one from the Alexandria database"}, "values": {"sites": {"Ba": {"Vzz_1e21_V_per_m2": -3.71, "asymmetry": 0.46, "Vzz_axis": "at 15° to its shortest bond (to Pd)", "isotope": "137Ba", "quadrupole_coupling_size_MHz": 21.2, "highest_NQR_line_MHz": 11.0}, "Sr1": {"Vzz_1e21_V_per_m2": -5.1, "asymmetry": 0.17, "isotope": "87Sr", "quadrupole_coupling_size_MHz": 37.6, "highest_NQR_line_MHz": 6.26}, "Sr2": {"Vzz_1e21_V_per_m2": -6.03, "asymmetry": 0.28, "isotope": "87Sr", "quadrupole_coupling_size_MHz": 44.5, "highest_NQR_line_MHz": 7.37}, "Sr3": {"Vzz_1e21_V_per_m2": -4.12, "asymmetry": 0.12, "isotope": "87Sr", "quadrupole_coupling_size_MHz": 30.4, "highest_NQR_line_MHz": 5.06}, "Pd1": {"Vzz_1e21_V_per_m2": 6.38, "asymmetry": 0.08, "isotope": "105Pd", "quadrupole_coupling_size_MHz": 102, "highest_NQR_line_MHz": 30.5}, "Pd2": {"Vzz_1e21_V_per_m2": 1.82, "asymmetry": 0.36, "isotope": "105Pd", "quadrupole_coupling_size_MHz": 29.0, "highest_NQR_line_MHz": 8.49}}}, "ground_state": {"method": "r²SCAN+rVV10", "program": "our DFT code", "energy_above_hull_meV_per_atom": 13, "magnetic_order": "none"}, "notes_on_the_results": {"notes": ["The gradient at Pd1 and Pd2 is what is left of large parts that cancel. In our repeats of gradients over 0.3 × 10²¹ V/m² that passed our other checks, our DFT code's and VASP's sizes differed by over a quarter at 3 of 36 sites of Pd and 12 of 55 of Pt.", "At Sr1, Sr2, Sr3, Pd1 and Pd2, a coarser mesh of k-points may change the gradient by up to a quarter, or by 0.04 × 10²¹ V/m² where it is small.", "The remaining notes are on the crystal's structure and ground state.", "Another structure of this formula, one from OQMD in space group I4mm, lies 7 meV per atom below the crystal."]}, "run_times": {"this_property": ["Our DFT code, r²SCAN+rVV10 single point with electric field gradients, 2 runs (10 atoms): 23 s (448 k-points) and 3.0 min (900 k-points) on 16 vCPUs."]}}